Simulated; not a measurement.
{"material": "amorphous SiO₂/largely crystalline HfO₂ with an oxide layer of 75% Be and 25% Tb", "family": "dipole layers between amorphous silica and largely crystalline hafnia", "design": {"dopant": "Be", "codopant": "Tb", "share": 25}, "added_cations_1e14_per_cm2": {"Be": 5.44, "Tb": 1.81}, "method": "Learned potentials made this structure. NEP89 quenched the two films, and PET-MAD relaxed them, and then, with every mass set to 25 u, melted the middle of the stack at 5000 K, held it at 3200 K for 4.5 ps, cooled it to 1400 K in 9 ps and then to 100 K, and relaxed it. r²SCAN in our DFT code at 500 eV (PAW, Γ point, dipole correction) then relaxed it for up to 12 steps, towards 0.12 eV/Å. Atoms tagged 0 stayed where the potentials put them, and those tagged 2 moved as one body. The undoped stacks' and crystalline oxides' values were calculated beforehand in our DFT code, with the same PAW files. A threshold shift is the vacuum step of a blank, which is the same stack with a layer of HfO₂, less this stack's. The learned potential is poor for open 4f shells, so it melted Y in place of Tb, and only the DFT relaxation tells the two apart. There Tb is trivalent, with its 4f electrons held in the core, so their levels are left out of the gap.", "check_against_measurements": "This method missed its check: for six elements, differences between mean shifts were 0.32 V off, where 0.25 was allowed and predicting no change gives 0.44. That supports a large change's direction, and not its size. The other quantities are unchecked. No measured shift was compared for Be. No measured shift was compared for Tb.", "limits": "There is no silicon channel, gate metal or fixed charge, and the layer was put at the interface by hand. The potentials have no explicit long-range electrostatics. PET-MAD's energies favour large dipoles more than r²SCAN's do, so it probably exaggerates differences between layers. The slab's free faces can set its gap. The melt's height is fixed by an assumed volume for each oxide, which the added thickness mostly repeats.", "note": "This is one small glass. Its step scatters from glass to glass by 0.6 to 1.2 V, depending on the layer, so only the mean of many is a prediction. A state's shares are as our DFT code divides it among the atoms, and another division would give other shares.", "caution": "Some of these results are doubtful; see the notes after them.", "zero_of_the_shifts": "The blank only adds HfO₂ to HfO₂, which should shift nothing, yet its vacuum step lies 0.26 ± 0.05 V from that of the stack with no layer, for an unknown cause. So the zero of these shifts is unsure by about that much, and those from the blank were mostly more negative than the measured ones. This layer's mean shift is negative from the blank and positive from the stack with no layer, so the calculation doesn't show which way it moves a threshold.", "threshold_shift_of_all_cells_V": {"mean": -0.131, "standard_error": 0.073, "cells": 128, "mean_from_the_stack_with_no_layer": 0.133}, "r2SCAN": {"vacuum_step_hafnia_less_silica_eV": -2.104, "slab_gap_eV": 3.655, "highest_filled_state_shares": {"O": 0.94, "Si": 0.02, "Hf": 0.0, "Tb": 0.0, "Be": 0.04}, "lowest_empty_state_shares": {"O": 0.39, "Si": 0.0, "Hf": 0.6, "Tb": 0.0, "Be": 0.0}, "threshold_shift_V": 1.097, "largest_force_left_eV_per_angstrom": 0.585, "dopants": {"Be": {"effective_coordination_number": 3.17, "oxygen_bond_angstrom": 1.575, "share_of_its_oxygens_on_Si": 0.61, "share_of_its_oxygens_on_Hf": 0.39}, "Tb": {"effective_coordination_number": 4.83, "oxygen_bond_angstrom": 2.29, "share_of_its_oxygens_on_Si": 0.6, "share_of_its_oxygens_on_Hf": 0.3}}, "Si_O_Si_bridges": 40, "oxygens_on_one_Si": 16, "O_O_bonds": 0}, "structure_from_the_learned_potentials": {"cell_angstrom": [10.5, 10.5, 28.0], "elements": "O Si O Si O O O O O O Si O Si O O O O Si O Si O O O Si O O Si O O O O Si Si Si O O Si O Si O O O O O O O Si Si Si O Si O Si Si O Si O O O O Si O Si Si O O O O O O Si O O Hf O O Hf Hf Hf Hf O Hf O O Hf O Hf Hf Hf Hf O Hf O O O Hf O O Hf Hf O O O O O O O O O O O Hf Hf O O O O O Hf O Hf Hf O Hf Hf O O O Hf O O O O O O O Hf O O O O O O O Tb O O Tb Be Be Be Be O O O O Be Be O O O", "tags": "01110011101001001010010001100110000011100011000111010000011110111111101121121222211212222111122112211222212212121121222121121112222112111112121111111111111111111", "positions_angstrom": [[3.092, 1.121, 7.633], [7.439, 10.014, 10.688], [5.359, 5.868, 9.883], [2.786, 0.348, 11.315], [2.183, 6.984, 5.841], [3.866, 6.94, 7.882], [1.454, 2.26, 9.527], [0.247, 6.419, 10.605], [3.941, 1.555, 11.073], [9.058, 6.115, 8.551], [5.288, 1.94, 14.12], [5.565, 9.463, 7.474], [1.804, 0.98, 8.598], [9.428, 2.999, 10.409], [3.583, 2.873, 5.819], [0.832, 9.074, 6.48], [8.37, 0.724, 10.1], [8.568, 6.41, 7.04], [2.174, 10.45, 9.813], [7.041, 9.083, 8.036], [3.903, 4.361, 8.116], [8.347, 6.802, 16.917], [1.005, 6.893, 8.153], [4.42, 4.039, 6.601], [9.868, 6.897, 6.151], [6.053, 1.838, 12.688], [5.57, 1.594, 11.161], [9.535, 0.22, 5.472], [8.294, 2.97, 8.101], [1.68, 0.994, 12.375], [3.322, 9.5, 11.979], [8.001, 0.454, 6.005], [0.483, 0.132, 6.207], [3.167, 1.306, 6.028], [6.786, 10.088, 5.267], [8.024, 4.979, 6.418], [1.594, 5.727, 11.27], [5.824, 7.438, 12.127], [4.538, 5.614, 16.04], [7.524, 7.674, 7.282], [7.779, 2.079, 5.826], [0.487, 0.898, 7.653], [7.334, 8.828, 9.582], [3.566, 8.911, 14.915], [7.997, 10.326, 7.534], [5.934, 3.531, 6.808], [3.774, 6.914, 6.238], [8.135, 2.322, 9.671], [0.485, 3.4, 10.078], [1.932, 0.877, 15.105], [7.532, 3.424, 6.75], [2.75, 5.88, 10.082], [3.947, 5.738, 8.989], [5.308, 9.598, 5.877], [4.627, 8.132, 5.526], [0.841, 7.464, 6.629], [4.285, 0.281, 5.46], [6.57, 2.555, 10.209], [5.939, 0.075, 10.756], [7.785, 9.307, 12.111], [0.868, 1.143, 13.784], [4.343, 5.45, 5.774], [0.056, 5.99, 9.07], [5.681, 5.838, 11.501], [4.315, 5.304, 12.16], [1.834, 6.477, 12.657], [1.192, 4.135, 11.355], [0.468, 4.453, 8.845], [10.297, 10.468, 14.04], [1.712, 0.873, 5.395], [7.014, 8.21, 13.046], [6.93, 5.103, 12.194], [3.801, 3.076, 20.727], [6.788, 8.343, 17.36], [2.74, 3.083, 17.154], [9.002, 8.322, 22.681], [1.338, 8.498, 17.334], [10.298, 3.071, 22.309], [2.387, 8.324, 21.208], [5.05, 3.072, 22.311], [6.522, 10.072, 20.919], [6.779, 1.187, 17.073], [5.669, 6.623, 16.792], [9.051, 6.571, 20.723], [9.334, 10.175, 18.619], [9.001, 1.324, 22.681], [10.298, 6.571, 22.309], [10.3, 10.071, 22.31], [7.635, 1.322, 21.206], [1.41, 4.704, 17.311], [5.292, 8.3, 18.774], [4.102, 3.225, 18.651], [7.934, 8.297, 19.047], [9.05, 10.071, 20.724], [3.752, 8.325, 22.684], [7.178, 4.875, 16.818], [0.186, 2.905, 16.825], [3.752, 4.828, 22.685], [2.386, 4.825, 21.209], [4.181, 6.529, 18.741], [0.498, 8.283, 15.459], [0.943, 4.822, 22.731], [3.752, 1.325, 22.684], [9.002, 4.823, 22.682], [1.273, 6.574, 20.92], [2.736, 8.205, 18.961], [9.052, 3.072, 20.723], [6.195, 8.321, 22.729], [0.041, 1.349, 18.815], [6.524, 3.071, 20.92], [0.57, 4.895, 15.429], [5.05, 10.071, 22.31], [1.559, 1.345, 17.298], [10.462, 8.486, 18.822], [6.194, 1.322, 22.732], [5.265, 4.219, 16.475], [1.273, 3.072, 20.922], [1.273, 10.074, 20.921], [7.636, 4.822, 21.206], [7.944, 1.275, 19.039], [2.385, 1.323, 21.21], [9.46, 6.564, 18.67], [0.61, 6.593, 17.405], [7.635, 8.322, 21.206], [4.138, 10.091, 18.564], [2.662, 4.858, 19.11], [2.716, 10.089, 17.215], [3.801, 10.073, 20.726], [5.049, 6.571, 22.309], [6.522, 6.571, 20.919], [3.802, 6.575, 20.725], [8.011, 4.965, 18.861], [8.012, 10.022, 17.056], [0.944, 8.322, 22.733], [6.272, 8.791, 14.372], [2.757, 1.317, 19.068], [9.312, 3.002, 18.601], [5.213, 1.49, 18.336], [10.479, 4.668, 18.771], [0.944, 1.321, 22.733], [7.885, 5.019, 14.972], [6.194, 4.821, 22.731], [0.169, 10.236, 16.9], [4.345, 3.219, 14.068], [9.79, 6.567, 14.991], [5.238, 4.853, 18.945], [5.498, 9.901, 16.821], [3.576, 7.687, 13.062], [0.198, 3.41, 15.241], [4.279, 4.609, 13.513], [7.549, 5.543, 13.502], [0.046, 9.748, 15.305], [0.252, 2.593, 14.031], [4.316, 5.86, 14.512], [3.212, 5.996, 16.924], [4.506, 0.534, 14.455], [5.047, 9.574, 14.983], [3.137, 10.417, 14.8], [7.891, 3.004, 17.154], [8.104, 7.072, 13.534], [6.403, 1.878, 15.313]]}, "structure_after_r2SCAN": {"cell_angstrom": [10.5, 10.5, 28.0], "elements": "O Si O Si O O O O O O Si O Si O O O O Si O Si O O O Si O O Si O O O O Si Si Si O O Si O Si O O O O O O O Si Si Si O Si O Si Si O Si O O O O Si O Si Si O O O O O O Si O O Hf O O Hf Hf Hf Hf O Hf O O Hf O Hf Hf Hf Hf O Hf O O O Hf O O Hf Hf O O O O O O O O O O O Hf Hf O O O O O Hf O Hf Hf O Hf Hf O O O Hf O O O O O O O Hf O O O O O O O Tb O O Tb Be Be Be Be O O O O Be Be O O O", "tags": "01110011101001001010010001100110000011100011000111010000011110111111101121121222211212222111122112211222212212121121222121121112222112111112121111111111111111111", "positions_angstrom": [[3.092, 1.121, 7.633], [7.421, 10.084, 10.609], [5.412, 5.936, 9.754], [2.771, 0.506, 11.239], [2.183, 6.984, 5.841], [3.866, 6.94, 7.882], [1.438, 2.246, 9.528], [0.25, 6.421, 10.604], [3.96, 1.639, 10.974], [9.058, 6.115, 8.551], [5.531, 1.956, 13.879], [5.565, 9.463, 7.474], [1.804, 0.98, 8.598], [9.424, 3.042, 10.406], [3.583, 2.873, 5.819], [0.832, 9.074, 6.48], [8.365, 0.792, 10.074], [8.568, 6.41, 7.04], [2.264, 10.416, 9.774], [7.041, 9.083, 8.036], [3.903, 4.361, 8.116], [8.916, 6.88, 16.482], [1.005, 6.893, 8.153], [4.42, 4.039, 6.601], [9.868, 6.897, 6.151], [6.222, 1.914, 12.414], [5.587, 1.653, 10.963], [9.535, 0.22, 5.472], [8.294, 2.97, 8.101], [1.53, 1.241, 11.996], [3.222, 9.824, 12.3], [8.001, 0.454, 6.005], [0.483, 0.132, 6.207], [3.167, 1.306, 6.028], [6.786, 10.088, 5.267], [8.024, 4.979, 6.418], [1.609, 5.724, 11.226], [5.904, 7.47, 12.019], [5.11, 5.664, 15.684], [7.524, 7.674, 7.282], [7.779, 2.079, 5.826], [0.487, 0.898, 7.653], [7.368, 8.837, 9.577], [3.826, 8.872, 14.729], [7.997, 10.326, 7.534], [5.934, 3.531, 6.808], [3.774, 6.914, 6.238], [8.139, 2.373, 9.635], [0.485, 3.394, 10.084], [2.234, 0.895, 14.588], [7.532, 3.424, 6.75], [2.775, 5.952, 10.095], [3.947, 5.738, 8.989], [5.308, 9.598, 5.877], [4.627, 8.132, 5.526], [0.841, 7.464, 6.629], [4.285, 0.281, 5.46], [6.538, 2.615, 10.006], [5.898, 0.114, 10.564], [7.762, 9.456, 12.054], [0.954, 1.238, 13.528], [4.343, 5.45, 5.774], [0.051, 5.992, 9.056], [5.78, 5.862, 11.345], [4.407, 5.26, 11.946], [1.81, 6.497, 12.636], [1.218, 4.148, 11.347], [0.508, 4.464, 8.863], [10.427, 10.523, 13.791], [1.712, 0.873, 5.395], [7.167, 8.213, 12.905], [7.054, 5.129, 11.968], [4.447, 3.186, 20.273], [7.369, 8.437, 16.857], [3.298, 3.174, 16.708], [9.648, 8.432, 22.228], [1.967, 8.609, 16.81], [10.945, 3.181, 21.856], [3.033, 8.433, 20.755], [5.697, 3.181, 21.857], [7.168, 10.181, 20.465], [7.347, 1.3, 16.66], [6.25, 6.671, 16.378], [9.697, 6.68, 20.27], [9.913, 10.243, 18.16], [9.648, 1.434, 22.227], [10.944, 6.68, 21.855], [10.946, 10.18, 21.856], [8.282, 1.431, 20.752], [1.984, 4.811, 16.922], [5.937, 8.394, 18.328], [4.708, 3.34, 18.18], [8.566, 8.418, 18.573], [9.697, 10.18, 20.27], [4.399, 8.434, 22.231], [7.769, 4.98, 16.433], [0.728, 3.011, 16.475], [4.398, 4.938, 22.232], [3.032, 4.934, 20.756], [4.816, 6.658, 18.308], [0.887, 8.329, 15.044], [1.589, 4.931, 22.278], [4.398, 1.434, 22.23], [9.648, 4.933, 22.228], [1.92, 6.683, 20.467], [3.379, 8.335, 18.501], [9.698, 3.182, 20.269], [6.841, 8.43, 22.276], [0.639, 1.424, 18.397], [7.17, 3.181, 20.467], [1.003, 5.004, 15.096], [5.696, 10.18, 21.857], [2.111, 1.449, 16.883], [11.101, 8.603, 18.351], [6.84, 1.431, 22.278], [5.832, 4.269, 16.09], [1.919, 3.182, 20.468], [1.919, 10.183, 20.468], [8.283, 4.931, 20.752], [8.55, 1.373, 18.596], [3.032, 1.433, 20.756], [10.09, 6.704, 18.196], [1.317, 6.71, 17.068], [8.282, 8.432, 20.753], [4.71, 10.201, 18.134], [3.279, 4.938, 18.678], [3.26, 10.247, 16.825], [4.447, 10.182, 20.272], [5.696, 6.68, 21.856], [7.168, 6.681, 20.465], [4.448, 6.684, 20.272], [8.628, 5.04, 18.424], [8.553, 10.122, 16.585], [1.59, 8.432, 22.28], [6.571, 8.696, 14.336], [3.369, 1.456, 18.634], [9.896, 3.098, 18.163], [5.826, 1.605, 17.946], [11.068, 4.779, 18.362], [1.59, 1.431, 22.28], [8.399, 5.055, 14.555], [6.84, 4.93, 22.278], [0.715, 10.317, 16.474], [4.511, 3.192, 13.867], [10.398, 6.618, 14.176], [5.855, 4.971, 18.514], [5.982, 10.014, 16.437], [3.708, 7.664, 12.94], [0.533, 3.546, 14.977], [4.522, 4.57, 13.292], [7.855, 5.572, 13.182], [0.379, 9.788, 14.983], [0.324, 2.664, 13.84], [4.766, 5.885, 14.174], [3.796, 6.085, 16.541], [4.834, 0.5, 14.161], [5.33, 9.625, 14.878], [3.402, 10.372, 14.053], [8.462, 3.083, 16.704], [8.339, 7.108, 13.139], [6.728, 1.963, 14.968]]}, "notes_on_the_results": {"known_limit": "Where our DFT code holds a lanthanide's 4f shell in the core, it uses pslibrary's PAW files with an added f projector. That projector was set by agreement with VASP, so a repeat in VASP isn't wholly independent. "}, "run_times": ["melt and quench of 2 cells with the learned potential PET-MAD, 64 runs (161 atoms): 2,638 to 6,477 s each on 4 vCPUs (AMD EPYC, Intel Xeon).", "r²SCAN relaxation in our DFT code, 128 runs (161 atoms): 132 to 972 s each on 16 vCPUs (AMD EPYC, Intel Xeon).", "HSE06 single point in our DFT code, 4 runs (161 atoms): 801 to 875 s each on 16 vCPUs (AMD EPYC, Intel Xeon)."]}